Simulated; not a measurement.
{"formula": "Ac2NiMnO6", "space_group": "C2/m", "property": "magnetic ordering temperature, exchange couplings and magnons", "method": {"name": "r²SCAN linear response, with a classical Monte Carlo", "program": "The DFT code and UppASD 6.0.2"}, "notes": ["The spins are turned slightly, with all the electrons free to relax, and the energy is mapped on E = −Σ J e·e over pairs of unit vectors, so a positive J favours parallel spins.", "The magnons are from linear spin-wave theory without anisotropy.", "The response leaves out the U with which the crystal was relaxed.", "The Curie–Weiss temperature is much rougher than an ordering temperature, and can have the wrong sign where couplings compete.", "A coupling's neighbours are the number of such pairs that an atom of its first site has, on average.", "The values leave out spin–orbit coupling.", "The remaining notes are on the crystal's structure and ground state.", "In our tests on oxides, the gap in r²SCAN with a U missed measured ones by 0.5 eV on average, and was about as often too wide as too narrow.", "r²SCAN+U can choose the wrong magnetic order, or give one to a crystal that really has none."], "values": {"curie_temperature_K": 282, "mean_field_temperature_K": 456, "curie_weiss_temperature_K": 400, "model_keeps_the_order": true, "magnon_bandwidth_meV": 248, "spin_wave_stiffness_meV_Å2": 121, "exchange_stiffness_pJ_per_m": 2.0, "mean_spins_with_what_they_induce_μB": {"Ni": 1.8, "Mn": 3.2}, "chief_couplings": [{"pair": "Ni–Mn", "distance_Å": 3.93, "neighbours": 6, "J_meV": 23.7}, {"pair": "Mn–Mn", "distance_Å": 5.56, "neighbours": 10, "J_meV": -1.1}, {"pair": "Ni–Ni", "distance_Å": 7.85, "neighbours": 2, "J_meV": -5.8}, {"pair": "Ni–Ni", "distance_Å": 7.87, "neighbours": 4, "J_meV": -6.2}]}, "structure": {"cell": {"a": 9.626, "b": 5.552, "c": 5.577, "beta": 125.38}, "sites": [["Ni", "2a", 0, 0, 0], ["Mn", "2d", 0, 0.5, 0.5], ["Ac", "4i", 0.25, 0, 0.7496], ["O", "4i", 0.2578, 0, 0.2272], ["O", "8j", 0.0156, 0.2574, 0.2738]], "relaxed_in": "r²SCAN+U (U = 2.4 eV on Ni and 1.7 eV on Mn)", "starting_structure": "a calculated one from the Alexandria database"}, "ground_state": {"method": "r²SCAN+U", "program": "dft", "energy_above_hull_meV_per_atom": 0, "magnetic_order": "ferromagnetic"}, "notes_on_the_results": {"notes": ["In this calculation it is an insulator.", "All of one atom's couplings add up to: Ni +104, Mn +131 meV. The model fades them out between 7 and 14 Å, and each sum is of the faded ones, though the chief couplings are given whole.", "In the model this order is stable against every small turn, so no spiral, canting or other order lies lower.", "The response is on a k-mesh of 162 points, with a smearing of 0.05 eV.", "With the same couplings, quantum spins that all had one S would have mean-field and Curie–Weiss temperatures (S + 1)/S times as large as these classical ones. But the model's moments differ in size, and if the real spins do too, no such factor holds.", "For Cr, Mn, Fe and Ni, r²SCAN's couplings are usually too strong (judging by Alaei et al., arXiv:2504.15764). Classical spins order too low, which partly hides that in the temperature."]}, "run_times": {"this_property": ["r²SCAN single point (10 atoms, 5×5×5 k-mesh, spin-polarised, light settings): 38 s on 4 vCPUs (Intel Xeon).", "r²SCAN single point with exchange couplings (10 atoms, 162 k-points, spin-polarised): 5.9 min on 4 vCPUs (Intel Xeon).", "UppASD, classical Heisenberg Monte Carlo temperature scan with the model's ground state and spin waves (2 spins and 178 couplings per cell, supercells of some thousands of spins): 4.8 min on 2 vCPUs (AMD EPYC).", "Together these used 36 vCPU-minutes."]}}